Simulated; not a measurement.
{"formula": "Ga4VO8", "space_group": "C2/m", "property": "band gap", "method": {"name": "HSE06, without phonons or spin–orbit coupling", "program": "dft", "known_error": "In our tests on seven magnetic oxides of Ti or V, HSE06's gap was 0.9 to 2.2 eV wider than the measured one."}, "notes": ["The least direct gap is taken within one spin.", "HSE06's band edges were sought on its k-mesh, at points where the ground state's bands lie at or near their edges, and where its own levels pointed to a narrower gap. So a place that symmetry doesn't fix is usually taken from those bands, and is only rough.", "Excitations within a partly filled d shell can absorb light far below this gap.", "Coordinates of k are in the reciprocal axes of the conventional cell.", "The remaining notes are on the crystal's structure and ground state.", "r²SCAN+U can choose the wrong magnetic order, or give one to a crystal that really has none.", "A U can give moments to a compound with one d electron that really has none, as it does the metal SrVO₃, and VO₂, whose ions really pair."], "caution": "The crystal's structure or ground state is in some doubt; see the notes after the results.", "structure": {"cell": {"a": 12.226, "b": 3.028, "c": 9.444, "beta": 125.07}, "sites": [["Ga", "4i", 0.24, 0, 0.6359], ["Ga", "4i", 0.4603, 0, 0.282], ["V", "2a", 0, 0, 0], ["O", "4i", 0.1094, 0, 0.6906], ["O", "4i", 0.1638, 0, 0.2164], ["O", "4i", 0.3551, 0, 0.5418], ["O", "4i", 0.4429, 0, 0.0769]], "relaxed_in": "r²SCAN+U (U = 1 eV on V)", "starting_structure": "a calculated one, made by putting other elements into a structure from the Materials Project or the Crystallography Open Database and relaxing it with the learned potential PET-OMat"}, "values": {"band_gap_eV": 3.16, "gap_type": "indirect", "valence_top_at": "near k = (0.97, 0.24, −0.52)", "conduction_bottom_at": "near k = (0.01, 0.19, −0.49)", "least_direct_gap_eV": 3.19, "least_direct_gap_at": "near k = (0.01, 0.19, −0.49)", "sizes_of_the_largest_moments_within_atomic_spheres_μB": {"V": 0.81}}, "ground_state": {"method": "r²SCAN+U", "program": "dft", "energy_above_hull_meV_per_atom": 0, "band_gap_eV": 1.51, "magnetic_order": "ferromagnetic", "kind_of_order_is_decided_in_this_method": false}, "notes_on_the_results": {"notes": ["Both edges belong to the majority spin.", "The remaining notes are on the crystal's structure and ground state.", "The magnetic order is undecided, since the lowest states are too close to rank with confidence."]}, "run_times": {"this_property": ["HSE06 single point with band energies (13 atoms, 54 k-points, bands at 3 k-points, spin-polarised): 68 s on 16 vCPUs (AMD EPYC)."]}}